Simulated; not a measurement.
{"formula": "YCoGa2", "space_group": "Cmmm", "property": "electric field gradients and quadrupole couplings", "method": {"name": "r²SCAN", "program": "dft", "known_error": "In our tests on 74 crystals, none a known magnet or with a U, 83 quadrupole couplings lay typically 10% from the measured ones, but small ones can be far off, and in four salts with nearly degenerate d orbitals Fe's Mössbauer splittings were mostly 1.6 to 3 times too large."}, "notes": ["The gradients are for atoms at rest. Vzz is the tensor's principal value of largest size. A coupling is the size of eQVzz/h, for the isotope's tabulated quadrupole moment Q (Stone, IAEA, INDC(NDS)-0833, 2021). A site's number counts its element's sites in the structure's order.", "The gradients are those of the magnetic state, whose order, uneven filling of the orbitals or slight distortion can give a site a gradient or an asymmetry that the structure's symmetry forbids. Where it makes a site's atoms differ, the largest is given. An NQR line leaves out the hyperfine field of that order, which would split it.", "The remaining notes are on the crystal's structure and ground state.", "r²SCAN puts the magnetic metals Cr, Fe and Co too low in energy beside many of their compounds, so one that has been made can seem unstable, most of all where that element is among its competing phases.", "r²SCAN can give a metal moments that are too large, or that the real one lacks, and can choose the wrong order."], "caution": "Some of these results are doubtful; see the notes after them.", "values": {"sites": {"Y": {"Vzz_1e21_V_per_m2": 3.79, "asymmetry": 0.19}, "Co": {"Vzz_1e21_V_per_m2": -5.27, "asymmetry": 0.28, "isotope": "59Co", "quadrupole_coupling_size_MHz": 53.6, "highest_NQR_line_MHz": 11.4}, "Ga1": {"Vzz_1e21_V_per_m2": 13.9, "asymmetry": 0.36, "Vzz_axis": "along a", "isotope": "69Ga", "quadrupole_coupling_size_MHz": 57.5, "highest_NQR_line_MHz": 29.4}, "Ga2": {"Vzz_1e21_V_per_m2": 13.7, "asymmetry": 0.18, "Vzz_axis": "along c", "isotope": "69Ga", "quadrupole_coupling_size_MHz": 56.5, "highest_NQR_line_MHz": 28.4}, "Ga3": {"Vzz_1e21_V_per_m2": -6.76, "asymmetry": 0.98, "isotope": "69Ga", "quadrupole_coupling_size_MHz": 27.9, "highest_NQR_line_MHz": 16.0}}}, "structure": {"cell": {"a": 4.06, "b": 17.631, "c": 4.006}, "sites": [["Y", "4i", 0, 0.3549, 0], ["Co", "4j", 0, 0.0736, 0.5], ["Ga", "2a", 0, 0, 0], ["Ga", "2c", 0.5, 0, 0.5], ["Ga", "4j", 0, 0.2087, 0.5]], "relaxed_in": "r²SCAN", "starting_structure": "a calculated one, made by putting other elements into a structure from the Materials Project or the Crystallography Open Database and relaxing it with the learned potential PET-OMat"}, "ground_state": {"method": "r²SCAN", "program": "dft", "energy_above_hull_meV_per_atom": 35, "magnetic_order": "antiferromagnetic"}, "notes_on_the_results": {"notes": ["By Löwdin's projections, Ga1's p orbital along the axis of Vzz holds 0.65 electrons, and the two across it 0.90 each on average; Ga2's p orbital along the axis of Vzz holds 0.64 electrons, and the two across it 0.90 each on average; Ga3's p orbital along the axis of Vzz holds 0.91 electrons, and the two across it 0.80 each on average. These counts move charge from anions to cations, so they compare only between sites with like neighbours, and to about 0.03 electron. In our tests such counts followed large changes of a gradient, but not always those of about 10%.", "At Y and Co, a coarser mesh of k-points may change the gradient by up to a quarter, or by 0.04 × 10²¹ V/m² where it is small.", "Where the asymmetry is near 1, Vzz's sign and axis say little."]}, "run_times": {"this_property": ["r²SCAN single point with electric field gradients, 2 runs (16 atoms, spin-polarised): 49 s (288 k-points) and 4.0 min (640 k-points) on 16 vCPUs.", "r²SCAN single point (16 atoms, 288 k-points, spin-polarised): 74 s on 16 vCPUs (AMD EPYC).", "Together these used 97 vCPU-minutes."]}}